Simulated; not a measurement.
{"series": "WSe₂ in rhombohedral (ABC) stacking", "what_changes": "the number of layers", "about": "These values are gathered from the members' own records, and the series may have further members that aren't given here. A pair of members is compared in the methods that have both. The methods disagree on it if two put it in opposite orders, each by more than any stated margin, and it's otherwise too close to tell if one is within that margin. Signs are counted likewise. A percentage is null where the mean size is within the margin. Agreement between methods doesn't show that they're right.", "quantities": [{"quantity": "the potential's step, in mV", "methods_and_checks": ["Plane-wave PAW DFT in VASP, for free-standing layers with static nuclei, each in its method's own structure. Any values in HSE06 or the RPA are instead single points on the r²SCAN+rVV10 structures. Each layer's type of structure is assumed, and it may never have been made in that form. A stacking's letters are its planes' sites from the bottom, with capitals for the anions and a space between layers. A step is the electrostatic potential in the vacuum above less that below. r²SCAN+rVV10's steps are 10% off measured ones in bilayers and 20% in thicker stacks, for BN and dichalcogenides. It puts MoS₂'s above those of WS₂, MoSe₂ and WSe₂, where the one study of all four puts it lowest. Binding energies and gaps weren't checked against measurements. "], "members": [{"member": "3 layers, as AbA BcB CaC", "r²SCAN+rVV10": -95.1, "LDA": -132.6, "HSE06-D3(BJ)": -88.9}, {"member": "4 layers, as AbA BcB CaC AbA", "r²SCAN+rVV10": -143.6, "LDA": -198.3, "HSE06-D3(BJ)": -135.1}, {"member": "5 layers, as AbA BcB CaC AbA BcB", "r²SCAN+rVV10": -194.0, "LDA": -264.6, "HSE06-D3(BJ)": -182.6}, {"member": "6 layers, as AbA BcB CaC AbA BcB CaC", "r²SCAN+rVV10": -244.8, "LDA": -330.4, "HSE06-D3(BJ)": -230.7}, {"member": "7 layers, as AbA BcB CaC AbA BcB CaC AbA", "r²SCAN+rVV10": -294.9, "LDA": -395.6, "HSE06-D3(BJ)": -278.0}, {"member": "8 layers, as AbA BcB CaC AbA BcB CaC AbA BcB", "r²SCAN+rVV10": -340.4, "LDA": -461.3, "HSE06-D3(BJ)": -320.7}], "agreement": {"margin": 2.0, "all methods": {"on_each_member's_sign": {"disagree": 0}, "on_each_pair's_order": {"agree": 15, "disagree": 0}}, "LDA against r²SCAN+rVV10": {"on_each_member's_sign": {"disagree": 0}, "on_each_pair's_order": {"agree": 15, "disagree": 0}, "mean_difference": -78.3, "mean_absolute_difference_as_percent_of_the_mean_size": 35.8, "mean_absolute_difference_in_changes_between_members_as_percent_of_their_mean_size": 32.9}, "HSE06-D3(BJ) against r²SCAN+rVV10": {"on_each_member's_sign": {"disagree": 0}, "on_each_pair's_order": {"agree": 15, "disagree": 0}, "mean_difference": 12.8, "mean_absolute_difference_as_percent_of_the_mean_size": 5.9, "mean_absolute_difference_in_changes_between_members_as_percent_of_their_mean_size": 5.5}}}, {"quantity": "the binding energy per interface, in meV/Å²"}, {"quantity": "the gap, in eV", "methods_and_checks": ["Plane-wave PAW DFT in VASP, for free-standing layers with static nuclei, each in its method's own structure. Any values in HSE06 or the RPA are instead single points on the r²SCAN+rVV10 structures. Each layer's type of structure is assumed, and it may never have been made in that form. A stacking's letters are its planes' sites from the bottom, with capitals for the anions and a space between layers. A step is the electrostatic potential in the vacuum above less that below. r²SCAN+rVV10's steps are 10% off measured ones in bilayers and 20% in thicker stacks, for BN and dichalcogenides. It puts MoS₂'s above those of WS₂, MoSe₂ and WSe₂, where the one study of all four puts it lowest. Binding energies and gaps weren't checked against measurements. "], "members": [{"member": "3 layers, as AbA BcB CaC", "r²SCAN+rVV10": 1.37, "LDA": 1.095, "HSE06": 1.771}, {"member": "4 layers, as AbA BcB CaC AbA", "r²SCAN+rVV10": 1.281, "LDA": 0.997, "HSE06": 1.679}, {"member": "5 layers, as AbA BcB CaC AbA BcB", "r²SCAN+rVV10": 1.218, "LDA": 0.924, "HSE06": 1.616}, {"member": "6 layers, as AbA BcB CaC AbA BcB CaC", "r²SCAN+rVV10": 1.164, "LDA": 0.856, "HSE06": 1.563}, {"member": "7 layers, as AbA BcB CaC AbA BcB CaC AbA", "r²SCAN+rVV10": 1.113, "LDA": 0.791, "HSE06": 1.514}, {"member": "8 layers, as AbA BcB CaC AbA BcB CaC AbA BcB", "r²SCAN+rVV10": 1.07, "LDA": 0.726, "HSE06": 1.474}], "agreement": {"margin": 0.01, "all methods": {"on_each_member's_sign": {"disagree": 0}, "on_each_pair's_order": {"agree": 15, "disagree": 0}}, "LDA against r²SCAN+rVV10": {"on_each_member's_sign": {"disagree": 0}, "on_each_pair's_order": {"agree": 15, "disagree": 0}, "mean_difference": -0.304, "mean_absolute_difference_as_percent_of_the_mean_size": 25.3, "mean_absolute_difference_in_changes_between_members_as_percent_of_their_mean_size": 23.0}, "HSE06 against r²SCAN+rVV10": {"on_each_member's_sign": {"disagree": 0}, "on_each_pair's_order": {"agree": 15, "disagree": 0}, "mean_difference": 0.4, "mean_absolute_difference_as_percent_of_the_mean_size": 33.3, "mean_absolute_difference_in_changes_between_members_as_percent_of_their_mean_size": 2.0}}}]}